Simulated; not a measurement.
{"material": "amorphous SiO₂/largely crystalline HfO₂ with an oxide layer of 75% P and 25% Al", "family": "dipole layers between amorphous silica and largely crystalline hafnia", "design": {"dopant": "P", "codopant": "Al", "share": 25}, "added_cations_1e14_per_cm2": {"Al": 1.81, "P": 5.44}, "method": "Learned potentials made this structure. NEP89 quenched the two films, and PET-MAD relaxed them, and then, with every mass set to 25 u, melted the middle of the stack at 5000 K, held it at 3200 K for 4.5 ps, cooled it to 1400 K in 9 ps and then to 100 K, and relaxed it. r²SCAN at 500 eV (PAW, Γ point, dipole correction) then relaxed it for up to 12 steps, towards 0.12 eV/Å. Atoms tagged 0 stayed where the potentials put them, and those tagged 2 moved as one body. The undoped stacks' and crystalline oxides' values were calculated beforehand in the DFT code, with the same PAW files. A threshold shift is the vacuum step of a blank, which is the same stack with a layer of HfO₂, less this stack's. In trials with P alone, no chain of bonds joined the silica to the hafnia in 3 of 16 cells. The shift of such a cell is that of two separate faces with the oxide between them, and not of a bonded gate stack.", "check_against_measurements": "This method missed its check: for six elements, differences between mean shifts were 0.32 V off, where 0.25 was allowed and predicting no change gives 0.44. That supports a large change's direction, and not its size. The other quantities are unchecked. Measured with Al alone, in other stacks: +40 mV for each 10¹⁴/cm² (Suarez-Segovia et al., IEEE Electron Device Letters), and +0.12 V for 0.56 nm of its oxide (Zheng et al., IEEE Transactions on Electron Devices, 2022). No measured shift was compared for P.", "limits": "There is no silicon channel, gate metal or fixed charge, and the layer was put at the interface by hand. The potentials have no explicit long-range electrostatics. PET-MAD's energies favour large dipoles more than r²SCAN's do, so it probably exaggerates differences between layers. The slab's free faces can set its gap. The melt's height is fixed by an assumed volume for each oxide, which the added thickness mostly repeats.", "note": "This is one small glass. Its step scatters from glass to glass by 0.6 to 1.2 V, depending on the layer, so only the mean of many is a prediction. A state's shares are as the DFT code divides it among the atoms, and another division would give other shares.", "zero_of_the_shifts": "The blank only adds HfO₂ to HfO₂, which should shift nothing, yet its vacuum step lies 0.26 ± 0.05 V from that of the stack with no layer, for an unknown cause. So the zero of these shifts is unsure by about that much, and those from the blank were mostly more negative than the measured ones.", "threshold_shift_of_all_cells_V": {"mean": -0.291, "standard_error": 0.093, "cells": 126, "mean_from_the_stack_with_no_layer": -0.027}, "r2SCAN": {"vacuum_step_hafnia_less_silica_eV": -1.029, "slab_gap_eV": 4.141, "highest_filled_state_shares": {"O": 0.94, "Si": 0.0, "Hf": 0.04, "P": 0.01, "Al": 0.02}, "lowest_empty_state_shares": {"O": 0.39, "Si": 0.0, "Hf": 0.61, "P": 0.0, "Al": 0.0}, "threshold_shift_V": -0.876, "largest_force_left_eV_per_angstrom": 0.076, "dopants": {"Al": {"effective_coordination_number": 3.84, "oxygen_bond_angstrom": 1.746, "share_of_its_oxygens_on_Si": 0.12, "share_of_its_oxygens_on_Hf": 0.12}, "P": {"effective_coordination_number": 3.9, "oxygen_bond_angstrom": 1.531, "share_of_its_oxygens_on_Si": 0.3, "share_of_its_oxygens_on_Hf": 0.35}}, "Si_O_Si_bridges": 43, "oxygens_on_one_Si": 10, "O_O_bonds": 0}, "structure_from_the_learned_potentials": {"cell_angstrom": [10.5, 10.5, 30.0], "elements": "O O O O O Si O Si O O O O Si O Si O Si O Si O O O O Si O Si Si Si O Si O O O Si O Si Si O Si Si O O Si O O Si O Si O O O O O O O Si Si O O O O Si O O O O O O Si O O Si O Hf O O O O Hf Hf O O Hf O O Hf O O Hf O Hf O O O O O Hf O Hf O O O O O O O Hf O O O Hf Hf Hf O O Hf O Hf Hf O O O Hf Hf Hf O O O O O O Hf Hf Hf O O Hf O O O O O O Hf O O P P O O O P O O O O O P Al O O Al O O P O O O O P", "tags": "00010111010101100110000000010110111000000010110111001100010111111011110112222121121122112121222212112222122121122112121222111122211211121111121211111111111111111111111111", "positions_angstrom": [[1.98, 3.914, 7.937], [7.871, 2.614, 8.055], [5.545, 5.747, 6.559], [5.593, 8.37, 10.435], [4.013, 0.08, 5.979], [2.13, 1.641, 12.025], [3.477, 4.665, 10.432], [2.068, 4.65, 11.178], [9.98, 6.447, 5.177], [9.332, 2.263, 13.963], [4.756, 4.007, 8.327], [6.567, 0.846, 12.012], [0.583, 4.335, 8.667], [7.794, 9.572, 10.197], [4.663, 9.489, 9.736], [0.914, 9.46, 8.917], [7.845, 2.907, 6.44], [1.761, 3.2, 11.825], [2.131, 10.343, 9.482], [8.814, 4.104, 5.919], [8.344, 1.584, 5.605], [6.611, 7.559, 8.236], [1.002, 4.284, 5.523], [5.262, 9.753, 6.595], [1.362, 9.98, 6.403], [8.335, 0.04, 6.127], [10.143, 5.045, 6.018], [10.002, 0.885, 13.53], [5.351, 8.254, 5.972], [6.51, 9.083, 15.921], [1.07, 1.024, 13.121], [2.798, 0.661, 8.231], [8.01, 6.966, 10.27], [7.955, 0.352, 11.245], [3.748, 1.45, 12.319], [9.176, 7.733, 5.816], [5.084, 4.227, 6.757], [10.095, 8.07, 7.112], [2.203, 3.553, 6.349], [0.196, 9.522, 7.468], [6.27, 3.27, 6.189], [4.989, 9.603, 8.182], [5.144, 1.462, 11.437], [9.394, 0.018, 7.382], [8.517, 1.606, 10.385], [4.899, 4.189, 9.917], [2.123, 1.965, 6.044], [4.964, 7.018, 14.962], [9.089, 0.102, 12.415], [5.991, 5.347, 10.193], [6.756, 10.362, 6.466], [8.835, 9.25, 5.198], [5.42, 8.6, 14.853], [4.898, 0.505, 10.186], [10.26, 2.956, 8.839], [2.582, 0.539, 6.631], [6.294, 7.138, 6.689], [3.12, 9.18, 10.037], [7.734, 7.048, 6.008], [4.824, 6.61, 16.497], [8.388, 4.252, 10.112], [7.515, 5.481, 10.665], [7.606, 5.56, 12.288], [2.128, 5.834, 12.287], [1.75, 0.875, 10.643], [10.331, 5.324, 7.62], [5.409, 2.924, 10.794], [0.91, 5.013, 10.096], [8.74, 2.83, 9.383], [8.391, 5.077, 14.598], [3.7, 4.014, 5.941], [7.048, 8.15, 9.723], [7.639, 10.287, 19.815], [1.792, 7.319, 23.295], [5.289, 0.636, 24.823], [0.041, 0.949, 22.996], [5.288, 3.443, 24.761], [6.007, 9.492, 17.355], [8.792, 2.069, 23.29], [4.761, 0.359, 18.227], [6.724, 3.651, 13.703], [1.789, 0.636, 24.818], [3.627, 3.483, 20.464], [7.725, 2.949, 16.325], [5.293, 8.696, 24.769], [5.293, 7.32, 23.299], [9.026, 0.952, 17.188], [1.981, 10.006, 20.868], [3.542, 9.985, 24.394], [1.823, 7.455, 21.137], [0.043, 9.987, 24.392], [9.216, 9.058, 16.986], [3.541, 0.95, 23.003], [8.792, 5.884, 24.82], [5.287, 5.882, 24.822], [7.046, 8.728, 22.818], [1.64, 0.977, 19.463], [0.041, 6.202, 23.001], [8.872, 1.192, 19.301], [5.224, 7.629, 21.288], [1.79, 5.883, 24.816], [3.541, 6.203, 23.0], [1.788, 3.443, 24.755], [7.041, 6.204, 23.007], [1.923, 4.678, 20.793], [3.535, 3.473, 22.805], [0.039, 4.732, 24.385], [5.083, 9.837, 19.972], [0.041, 8.723, 22.814], [8.567, 4.884, 20.781], [0.113, 3.703, 20.669], [3.537, 4.733, 24.387], [5.29, 2.069, 23.294], [8.758, 2.254, 21.091], [8.868, 6.503, 17.428], [7.043, 9.986, 24.399], [5.334, 2.393, 21.182], [1.79, 2.068, 23.287], [6.828, 8.644, 20.571], [1.795, 8.694, 24.764], [8.79, 3.445, 24.759], [0.036, 3.474, 22.802], [1.816, 6.111, 19.224], [5.025, 5.956, 18.47], [0.263, 8.809, 20.762], [7.535, 7.759, 15.8], [7.039, 3.477, 22.808], [7.042, 0.954, 23.009], [8.793, 8.695, 24.772], [0.121, 7.574, 19.248], [3.507, 1.819, 19.169], [7.04, 4.734, 24.391], [6.965, 3.602, 20.773], [3.559, 8.659, 20.643], [10.328, 10.376, 19.641], [8.796, 0.637, 24.82], [8.942, 6.405, 19.486], [1.781, 2.242, 21.123], [3.44, 4.715, 18.777], [8.788, 7.807, 21.076], [5.473, 4.772, 20.21], [3.55, 8.727, 22.813], [1.638, 6.311, 17.332], [8.793, 7.322, 23.3], [6.911, 7.095, 19.236], [1.293, 0.568, 17.308], [6.737, 3.089, 17.464], [8.94, 7.562, 16.391], [9.987, 10.479, 14.976], [6.155, 4.47, 17.495], [1.537, 6.088, 14.61], [8.992, 10.395, 16.147], [3.691, 6.964, 13.948], [3.656, 0.171, 16.454], [3.636, 7.254, 19.202], [6.092, 6.118, 14.142], [10.054, 7.406, 15.412], [2.726, 5.696, 13.754], [8.203, 3.277, 14.713], [2.874, 9.717, 18.487], [0.13, 2.363, 19.165], [1.266, 7.161, 15.935], [1.9, 8.836, 16.183], [10.481, 5.076, 19.22], [2.363, 10.038, 16.988], [3.437, 4.434, 13.981], [7.591, 10.273, 15.45], [7.525, 2.86, 18.819], [5.734, 1.95, 17.42], [7.15, 5.127, 13.69]]}, "structure_after_r2SCAN": {"cell_angstrom": [10.5, 10.5, 30.0], "elements": "O O O O O Si O Si O O O O Si O Si O Si O Si O O O O Si O Si Si Si O Si O O O Si O Si Si O Si Si O O Si O O Si O Si O O O O O O O Si Si O O O O Si O O O O O O Si O O Si O Hf O O O O Hf Hf O O Hf O O Hf O O Hf O Hf O O O O O Hf O Hf O O O O O O O Hf O O O Hf Hf Hf O O Hf O Hf Hf O O O Hf Hf Hf O O O O O O Hf Hf Hf O O Hf O O O O O O Hf O O P P O O O P O O O O O P Al O O Al O O P O O O O P", "tags": "00010111010101100110000000010110111000000010110111001100010111111011110112222121121122112121222212112222122121122112121222111122211211121111121211111111111111111111111111", "positions_angstrom": [[1.98, 3.914, 7.937], [7.871, 2.614, 8.055], [5.545, 5.747, 6.559], [5.598, 8.303, 10.435], [4.013, 0.08, 5.979], [2.163, 1.572, 12.039], [3.472, 4.575, 10.454], [2.052, 4.564, 11.174], [9.98, 6.447, 5.177], [9.367, 2.116, 13.953], [4.756, 4.007, 8.327], [6.605, 0.802, 11.992], [0.583, 4.335, 8.667], [7.797, 9.524, 10.179], [4.668, 9.417, 9.731], [0.914, 9.46, 8.917], [7.845, 2.907, 6.44], [1.714, 3.106, 11.783], [2.16, 10.298, 9.472], [8.814, 4.104, 5.919], [8.344, 1.584, 5.605], [6.611, 7.559, 8.236], [1.002, 4.284, 5.523], [5.262, 9.753, 6.595], [1.362, 9.98, 6.403], [8.335, 0.04, 6.127], [10.143, 5.045, 6.018], [10.046, 0.754, 13.503], [5.351, 8.254, 5.972], [6.567, 8.774, 15.852], [1.118, 0.928, 13.13], [2.798, 0.661, 8.231], [7.996, 6.908, 10.289], [7.985, 0.303, 11.221], [3.78, 1.43, 12.341], [9.176, 7.733, 5.816], [5.084, 4.227, 6.757], [10.095, 8.07, 7.112], [2.203, 3.553, 6.349], [0.196, 9.522, 7.468], [6.27, 3.27, 6.189], [4.989, 9.603, 8.182], [5.165, 1.407, 11.445], [9.394, 0.018, 7.382], [8.545, 1.552, 10.355], [4.899, 4.133, 9.922], [2.123, 1.965, 6.044], [4.934, 6.747, 14.999], [9.136, 0.011, 12.359], [5.98, 5.291, 10.242], [6.756, 10.362, 6.466], [8.835, 9.25, 5.198], [5.431, 8.306, 14.827], [4.866, 0.412, 10.24], [10.26, 2.956, 8.839], [2.582, 0.539, 6.631], [6.294, 7.138, 6.689], [3.121, 9.086, 9.969], [7.734, 7.048, 6.008], [4.86, 6.316, 16.526], [8.384, 4.204, 10.138], [7.508, 5.426, 10.699], [7.619, 5.48, 12.325], [2.094, 5.712, 12.323], [1.811, 0.79, 10.665], [10.331, 5.324, 7.62], [5.426, 2.836, 10.73], [0.912, 4.993, 10.1], [8.745, 2.803, 9.384], [8.303, 4.866, 14.646], [3.7, 4.014, 5.941], [7.056, 8.102, 9.731], [7.617, 9.884, 19.768], [1.776, 6.887, 23.249], [5.273, 0.204, 24.776], [0.025, 0.517, 22.95], [5.272, 3.011, 24.714], [6.095, 9.16, 17.304], [8.776, 1.636, 23.244], [4.756, -0.052, 18.176], [6.755, 3.439, 13.571], [1.773, 0.204, 24.772], [3.613, 3.05, 20.421], [7.647, 2.594, 16.236], [5.277, 8.264, 24.723], [5.276, 6.888, 23.253], [9.01, 0.628, 17.133], [1.97, 9.581, 20.81], [3.526, 9.552, 24.348], [1.809, 7.031, 21.095], [0.027, 9.554, 24.346], [9.292, 8.75, 16.837], [3.525, 0.518, 22.956], [8.776, 5.451, 24.774], [5.27, 5.45, 24.776], [7.029, 8.296, 22.771], [1.625, 0.551, 19.413], [0.025, 5.77, 22.954], [8.859, 0.778, 19.251], [5.214, 7.207, 21.238], [1.774, 5.45, 24.77], [3.525, 5.771, 22.954], [1.772, 3.011, 24.709], [7.024, 5.772, 22.961], [1.897, 4.24, 20.759], [3.518, 3.04, 22.759], [0.022, 4.3, 24.339], [5.07, 9.398, 19.908], [0.025, 8.291, 22.768], [8.548, 4.474, 20.723], [0.082, 3.281, 20.618], [3.521, 4.301, 24.34], [5.274, 1.636, 23.247], [8.74, 1.832, 21.038], [8.885, 6.242, 17.365], [7.026, 9.554, 24.352], [5.326, 1.967, 21.128], [1.774, 1.636, 23.24], [6.812, 8.229, 20.53], [1.778, 8.262, 24.718], [8.774, 3.012, 24.713], [0.02, 3.042, 22.756], [1.813, 5.684, 19.208], [5.035, 5.569, 18.481], [0.248, 8.393, 20.721], [7.6, 7.461, 15.662], [7.023, 3.045, 22.761], [7.025, 0.521, 22.963], [8.777, 8.263, 24.726], [0.111, 7.168, 19.213], [3.493, 1.391, 19.12], [7.023, 4.301, 24.345], [6.954, 3.189, 20.733], [3.548, 8.24, 20.608], [10.302, 9.968, 19.614], [8.78, 0.205, 24.774], [8.938, 6.004, 19.422], [1.766, 1.805, 21.075], [3.444, 4.306, 18.765], [8.771, 7.384, 21.021], [5.464, 4.367, 20.205], [3.534, 8.294, 22.766], [1.624, 5.937, 17.33], [8.776, 6.89, 23.254], [6.892, 6.674, 19.195], [1.275, 0.122, 17.249], [6.708, 2.703, 17.419], [8.993, 7.25, 16.281], [10.016, 10.277, 14.896], [6.117, 4.081, 17.478], [1.577, 5.513, 14.69], [9.02, 10.109, 16.056], [3.589, 6.713, 14.081], [3.655, -0.24, 16.41], [3.618, 6.839, 19.174], [5.987, 5.832, 14.108], [10.112, 7.03, 15.316], [2.748, 5.396, 13.736], [8.166, 3.058, 14.675], [2.873, 9.287, 18.428], [0.122, 1.947, 19.122], [1.3, 6.736, 15.9], [1.933, 8.412, 16.113], [10.465, 4.666, 19.176], [2.365, 9.612, 16.937], [3.573, 4.184, 13.726], [7.627, 9.968, 15.351], [7.528, 2.478, 18.754], [5.717, 1.557, 17.394], [7.118, 4.926, 13.67]]}, "run_times": ["melt and quench of 2 cells with the learned potential PET-MAD, 64 runs (170 atoms): 2,314 to 6,516 s each on 4 vCPUs (AMD EPYC, Intel Xeon).", "r²SCAN relaxation, 128 runs (170 atoms): 113 to 1,440 s each on 16 vCPUs (AMD EPYC, Intel Xeon).", "HSE06 single point, 3 runs (170 atoms): 576 to 967 s each on 16 vCPUs (AMD EPYC, Intel Xeon)."]}